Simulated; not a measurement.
{"formula": "AcAlNpO6", "space_group": "P312", "property": "relaxed structure and formation energy", "method": {"name": "r²SCAN+U (U = 1 eV on Np)", "program": "dft", "known_error": "On 18 oxides and halides of Np and Pu in our tests, each left out of the fit of its elements' energies, it missed measured formation enthalpies by 0.04 eV per atom on average, but, partly against estimated enthalpies, it put some halides 0.05 to 0.27 too low."}, "notes": ["A learned potential took the relaxation's first steps, and DFT finished it. No distortion of lower symmetry was looked for, except any that an order of spins or orbitals brings, so the crystal may be unstable against one.", "The values with spin–orbit coupling rest on a further run, with no atom moved and the spins started along c. All the others leave it out.", "The hull is built from a list of measured and predicted phases of these elements, in the same method. Most of those were relaxed by a learned potential and then loosely by DFT, which in a few left the potential's cell as it was.", "The energies of the metals with a U, and of O₂, F₂ and Cl₂, each have a shift that is fitted to measured formation enthalpies.", "The formation energy is relative to fcc Al, fcc Ac, Np's fitted energy and O₂'s fitted energy.", "Our list of phases has no other structure of this formula, so none was compared.", "The moments on neptunium are the spins alone, without the orbital moment, which opposes the spin and is usually as large or larger. The real moments on neptunium, and their order, may be quite different, or they may vanish.", "Actinium and neptunium have no stable isotopes, so this crystal is radioactive.", "The formation energy isn't corrected for spin–orbit coupling.", "In our tests on NpO₂ and PuO₂, the gap in r²SCAN+U was 0.9 to 1.4 eV too narrow (against the measured gaps in McCleskey et al., J. Appl. Phys. 113, 013515, 2013).", "With spin–orbit coupling a gap in r²SCAN+U is usually too narrow, so it needn't be nearer the real one than the gap without.", "r²SCAN+U can choose the wrong magnetic order, or give one to a crystal that really has none."], "caution": "Some of these results are doubtful; see the notes after them.", "values": {"formation_energy_eV_per_atom": -3.309, "energy_above_hull_meV_per_atom": 19, "band_gap_eV": 2.49, "gap_is_direct": false, "least_direct_gap_eV": 2.59, "density_g_per_cm3": 7.46, "volume_Å3_per_atom": 14.52, "magnetic_order": "ferromagnetic", "kind_of_order_is_decided_in_this_method": false, "net_moment_μB_per_formula_unit": 1.0, "band_gap_with_spin_orbit_eV": 2.3, "dimensions_of_bonding": 3, "is_polar": false, "nearest_neighbours_Å": {"Al–O": 1.93, "Np–O": 2.06, "Ac–O": 2.54}, "neighbours": {"Al": "6 O at 1.93 Å [AlO₆ octahedron, angles 84 to 95°]", "Ac": "6 O at 2.54 Å [AcO₆ octahedron, angles 84 to 99°]", "Np": "6 O at 2.06 Å [NpO₆ octahedron, angles 77 to 95°]", "O": "1 Al at 1.93 Å, 1 Np at 2.06 Å and 1 Ac at 2.54 Å"}, "shortest_distances_of_other_pairs_Å": {"Al–Np": 3.05}, "lowest_mixture_of_other_formulas": [{"formula": "AcNpO4", "space_group": "C2/c", "share_of_atoms": 0.667, "formation_energy_eV_per_atom": -3.576, "structure_is_from": "our own calculations"}, {"formula": "Al2O3", "space_group": "R-3c", "share_of_atoms": 0.278, "formation_energy_eV_per_atom": -3.397, "structure_is_from": "the Materials Project"}, {"formula": "O2", "share_of_atoms": 0.056}], "energy_above_that_mixture_meV_per_atom": 19}, "structure": {"cell": {"a": 5.278, "c": 5.418}, "sites": [["Al", "1a", 0, 0, 0], ["Ac", "1d", "1/3", "2/3", 0.5], ["Np", "1e", "2/3", "1/3", 0], ["O", "6l", 0.3143, 0.0279, 0.2022]], "relaxed_in": "r²SCAN+U (U = 1 eV on Np)", "before_relaxation": {"source": "a calculated one from the Alexandria database", "space_group": "P312", "cell": {"a": 5.314, "c": 5.433}, "sites": [["Al", "1a", 0, 0, 0], ["Ac", "1d", "1/3", "2/3", 0.5], ["Np", "1e", "2/3", "1/3", 0], ["O", "6l", 0.3154, 0.0272, 0.2032]]}}, "notes_on_the_results": {"notes": ["Another state ties with parallel spins, which are shown by convention.", "The lowest orders that were compared lie within 1 meV per magnetic atom of each other, so in this method the crystal would order only below about 10 K, if at all, unless other pairs of spins couple more strongly.", "Through its 6 O, Al shares edges with 3 Np, and corners with 6 Ac. Through its 6 O, Ac shares corners with 6 Al and 6 Np. Through its 6 O, Np shares edges with 3 Al, and corners with 6 Ac.", "The magnetic order is undecided, since the lowest states are too close to rank with confidence.", "The gap depends on the order: in r²SCAN+U and on the same k-points, another state, with opposed spins and no net moment, has a gap that is 0.09 eV wider.", "Occupations of the f shells' natural orbitals, out of 1 for each spin, with U = 1 eV on Np: Np, majority 1.00, 0.39, 0.36 × 2, 0.12 × 3 and minority 0.29, 0.25 × 2, 0.12 × 3, 0.01. These 5f orbitals are found without spin–orbit coupling, which would mix them, so the real states are combinations of them.", "The electrons with a U may settle in several states, and this is the lowest that a search found in this cell.", "The band gap is indirect, from Γ to a point near k = (0.14, 0.14, 0). Both edges of the gap belong to the majority spin. The least direct gap within one spin lies at a point near k = (0.1, 0.08, 0). Here k is in the reciprocal axes of the conventional cell."]}, "run_times": {"relaxation_and_ground_state": ["The learned potential PET-OMat, first guess at the structure, which DFT may not use (9 atoms): 13 s on 4 vCPUs (AMD EPYC).", "r²SCAN+U single point, 11 runs: from 13 s (9 atoms, 4×4×4 k-mesh, light settings) to 86 s (9 atoms, 392 k-points, spin-polarised) on 4 vCPUs (Intel Xeon), summing to 6.7 min.", "r²SCAN+U single point (18 atoms, 196 k-points, spin-polarised): 16 s on 16 vCPUs (Intel Xeon).", "r²SCAN+U search for the lowest filling of the orbitals, 2 runs (9 atoms, 3×3×3 k-mesh, spin-polarised, light settings): 18 to 95 s each on 4 vCPUs (Intel Xeon).", "r²SCAN+U relaxation (9 atoms, 81 k-points, spin-polarised, 5 steps): 63 s on 4 vCPUs (Intel Xeon).", "r²SCAN+U single point with band energies (9 atoms, 392 k-points, bands at 67 k-points, spin-polarised): 29 s on 16 vCPUs (Intel Xeon).", "r²SCAN+U single point with band energies, 3 runs (9 atoms, spin-polarised): from 39 s (4×4×4 k-mesh, bands at 16 k-points) to 84 s (392 k-points, bands at 21 k-points) on 4 vCPUs (Intel Xeon), summing to 3.0 min.", "r²SCAN+U+SOC single point with band energies (9 atoms, 4×4×4 k-mesh, bands at 16 k-points): 1.9 min on 4 vCPUs (Intel Xeon).", "r²SCAN+U+SOC single point with band energies (9 atoms, 4×4×4 k-mesh, with a search for the band edges over many further k-points): 2.1 min on 16 vCPUs (Intel Xeon).", "Together these used 1.7 vCPU-hours."]}}